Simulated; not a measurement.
{"formula": "Mg3Al2Si3O12", "space_group": "Ia-3d", "property": "the elastic constants, and the bulk, shear and Young's moduli", "method": {"name": "small strains, starting from the crystal as relaxed in rVV10", "program": "VASP 6.6.1", "run_in": "rVV10", "as_run": ["VASP strained the relaxed crystal, in rVV10."], "in_general": "The cell is strained slightly along each independent direction, its atoms are relaxed, and the elastic constants are read from the stresses, in the ground state's own method and magnetic order. The moduli are Hill's means for a dense polycrystal at 0 K. They say how a perfect crystal gives at first, and nothing of when it yields or breaks. Our DFT code, VASP or ABINIT gives the forces and stresses, and our own scripts fit the constants to them. Outside our DFT code they also relax the atoms, and they correct VASP's stress for its cutoff."}, "notes": ["VASP strained the relaxed crystal, in rVV10."], "structure": {"cell": {"a": 11.578}, "sites": [["Mg", "24c", 0.125, 0, 0.25], ["Al", "16a", 0, 0, 0], ["Si", "24d", 0.375, 0, 0.25], ["O", "96h", 0.0326, 0.5508, 0.3466]], "relaxed_in": "rVV10", "starting_structure": "a measured one from the Crystallography Open Database"}, "values": {"bulk_modulus_in_GPa": 160, "shear_modulus_in_GPa": 84, "Young's_modulus_in_GPa": 214}, "notes_on_the_results": {"notes": ["Elastic constants in GPa (atoms relaxed under strains of about 1%): C₁₁ = 274, C₁₂ = 103, C₄₄ = 82.3.", "A polycrystal, by Hill's mean: bulk modulus 160 GPa, shear modulus 83.6 GPa, Young's modulus 214 GPa, Poisson's ratio 0.28."]}, "run_times": {"this_calculation": ["The learned potential PET-OMat, finite-difference Hessian to precondition DFT's relaxation, 3 runs (80 atoms): 12 to 34 s each on 4 vCPUs (AMD EPYC), summing to 80 s.", "VASP, rVV10 relaxation in a fixed cell for the elastic constants, 3 runs (80 atoms, 3×3×3 k-mesh): from 4.9 min (1 step) to 29 min (4 steps) on 32 vCPUs, summing to 50 min.", "Together these used 27 vCPU-hours."]}}